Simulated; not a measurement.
{"material": "amorphous In₅₄Zn₄₆ oxide", "family": "amorphous oxide semiconductors", "design": {"base": "In", "second": "Zn", "second_percent": 46, "third": null, "third_percent": 0, "fourth": null, "fourth_percent": 0}, "nominal_atomic_percent": {"In": 23.79, "O": 55.95, "Zn": 20.26}, "method": "One cell of this glass, which learned potentials quenched from the melt and DFT then relaxed. One cell's values scatter about the glass's. Springs kept the hot anions from pairing. So fast a quench leaves more disorder than a real glass has, and the composition may really crystallise or unmix. VASP then calculated the cells in r²SCAN+rVV10 at one k-point, without spin. A cell counts as relaxed if no force is over 0.15 eV/Å. A learned potential proposes how the ions follow a strain or a field, and directions in which it slides are pinned. That can leave one cell's modulus a fifth too high. The moduli are Voigt's averages, an upper bound. Neighbours are counted within 1.32 times the cation's usual distance to its three nearest anions, and their means are over the cations. The mean bond length averages each kind of bond's median. The formation energy is from the elements' crystals and molecules, whose runs had their own cutoff and k-meshes, with no correction. The electrons' responses are plain r²SCAN's. ε∞ is from our DFT code, by perturbation theory on a 3×3×3 mesh, with the cells as VASP had relaxed them. The ions' part of κ is VASP's, with Born charges from a finite field at one k-point. The spectrum is VASP's, of independent electrons on a 3×3×3 mesh, with the empty bands raised by HSE06's shift. Tauc's line is fitted where α is 30,000 to 200,000 per cm, and no gap is given where it ends well below the cells' lowest transitions. The index is at 633 nm, from our DFT code's ε∞, with that spectrum's dispersion.", "check_against_measurements": {"summary": "Against measurements on dense films and bulk glasses of oxides and oxynitrides, this method's mean error, and its root-mean-square error in a change, were: density 1% low and 5% (45 cases); Young's modulus 18% low and 21% (29 cases); index 1% high and 3% (34 cases); dielectric constant κ 3% low and 37% (76 cases); Tauc gap 13% low and 23% (31 cases, and 1 with no value). Over amorphous materials of all sorts, they were 1% high and 2% for 50 bond lengths, and 1% high and 13% for 53 coordination numbers. No formation energy or thermal conductivity was compared. Those cases had ε∞ from VASP's finite field at one k-point, so the index and κ with our DFT code's ε∞ haven't been compared with measurements.", "properties": {"density": {"bar": "met", "least_change_taken_as_resolved": "12%"}, "Young's modulus": {"bar": "missed, with an error in a change of 21% (23% among films), against a bar of 11% and 64% for predicting no change", "least_change_taken_as_resolved": "26%"}, "refractive index": {"bar": "missed, with an error in a change of 4.1% among films, against a bar of 3.5% and 19% for predicting no change", "least_change_taken_as_resolved": "7%"}, "dielectric constant κ": {"bar": "missed, with an error in a change of 37% (45% among films), against a bar of 15% and 90% for predicting no change", "least_change_taken_as_resolved": "57%"}, "mean bond length": {"bar": "missed, with an error in a change of 2.7% among films, against a bar of 2% and 22% for predicting no change", "least_change_taken_as_resolved": "4%"}, "mean coordination number": {"bar": "missed, with an error in a change of 13% (15% among films), against a bar of 10% and 69% for predicting no change", "least_change_taken_as_resolved": "17%"}}}, "atoms_in_the_cell": {"In": 24, "O": 56, "Zn": 20}, "density_g_per_cm3": 6.444, "youngs_modulus_gpa": 94.907, "mean_coordination": 5.023, "mean_bond_length_angstrom": 2.102, "formation_energy_ev_per_atom": -1.668, "static_dielectric_constant": 16.891, "refractive_index": 2.249, "bulk_modulus_gpa": 86.784, "shear_modulus_gpa": 36.012, "electronic_dielectric_constant": 4.597, "hse06_gap_between_levels_at_gamma_ev": 1.92, "failures": [], "structure_from_the_learned_potential": {"cubic_cell_side_angstrom": 10.889, "positions_angstrom": {"In": [[0.408, 10.598, 2.178], [9.957, 5.796, 7.487], [1.809, 0.964, 6.185], [8.971, 8.435, 2.145], [5.747, 8.67, 1.99], [10.693, 9.408, 5.362], [6.533, 4.639, 5.233], [7.001, 9.651, 4.694], [3.028, 10.084, 4.047], [10.644, 8.208, 9.637], [1.891, 0.277, 9.411], [4.159, 7.132, 4.495], [3.719, 8.428, 9.728], [8.779, 1.581, 5.33], [1.897, 5.337, 9.215], [4.97, 1.666, 4.9], [7.873, 10.543, 7.673], [10.302, 2.9, 0.119], [5.195, 0.476, 10.145], [10.628, 2.556, 7.997], [0.958, 6.762, 4.089], [3.98, 2.943, 7.722], [7.369, 8.195, 9.755], [3.123, 3.909, 3.802]], "O": [[1.571, 9.23, 10.168], [9.36, 4.596, 0.975], [5.198, 3.516, 3.829], [2.113, 1.908, 8.084], [6.89, 10.254, 9.583], [0.997, 0.29, 4.248], [7.496, 5.094, 3.474], [10.833, 2.118, 5.997], [1.053, 3.788, 3.877], [3.768, 0.112, 5.872], [7.875, 7.912, 3.922], [9.186, 2.292, 3.418], [5.495, 2.165, 8.99], [8.905, 6.839, 9.145], [0.84, 4.469, 7.458], [1.17, 4.192, 10.809], [5.568, 7.191, 9.338], [5.782, 3.123, 6.475], [9.75, 4.038, 9.087], [3.045, 2.776, 5.722], [7.035, 4.406, 9.228], [6.402, 9.439, 6.73], [2.891, 6.718, 10.597], [3.85, 10.371, 8.826], [10.118, 5.892, 3.283], [1.764, 6.495, 2.161], [10.524, 7.589, 0.73], [8.452, 1.835, 0.167], [2.698, 5.669, 4.851], [8.448, 1.702, 7.476], [4.855, 6.739, 2.449], [1.029, 10.005, 7.0], [8.917, 10.358, 5.745], [3.889, 4.884, 8.549], [5.946, 1.558, 1.001], [10.838, 1.229, 9.629], [6.851, 0.894, 4.819], [7.334, 7.571, 0.94], [2.275, 9.688, 2.048], [9.232, 9.56, 9.011], [10.598, 7.271, 5.846], [2.301, 8.306, 4.931], [5.509, 6.322, 5.834], [8.522, 5.092, 6.116], [4.636, 9.578, 0.504], [9.561, 10.287, 1.141], [5.965, 4.529, 0.734], [3.577, 7.989, 7.58], [7.264, 10.036, 2.519], [0.799, 6.952, 8.362], [0.645, 1.785, 1.582], [3.116, 1.24, 10.863], [3.422, 3.911, 1.736], [10.696, 8.837, 3.352], [4.95, 9.052, 3.964], [3.8, 1.017, 3.206]], "Zn": [[3.617, 0.181, 1.496], [2.234, 2.76, 0.775], [0.057, 5.739, 1.392], [5.214, 3.082, 1.913], [3.443, 5.831, 1.368], [4.544, 9.707, 7.109], [6.854, 2.941, 10.626], [9.115, 4.186, 2.94], [5.404, 5.271, 9.91], [8.562, 5.185, 10.155], [7.082, 2.989, 7.943], [1.238, 3.974, 5.736], [8.803, 6.435, 4.679], [6.624, 5.849, 1.974], [9.235, 0.173, 10.274], [1.755, 8.127, 6.974], [1.64, 8.095, 1.052], [0.268, 2.135, 3.518], [7.715, 0.808, 1.717], [4.817, 6.494, 7.572]]}}, "structure_relaxed_by_dft": {"cubic_cell_side_angstrom": 10.852, "positions_angstrom": {"In": [[0.424, 10.539, 2.129], [9.907, 5.786, 7.464], [1.783, 0.979, 6.152], [8.999, 8.319, 2.126], [5.77, 8.654, 1.993], [10.661, 9.377, 5.343], [6.505, 4.601, 5.214], [6.995, 9.623, 4.665], [3.014, 10.048, 4.032], [10.61, 8.205, 9.623], [1.868, 0.273, 9.36], [4.136, 7.108, 4.486], [3.713, 8.41, 9.698], [8.73, 1.612, 5.295], [1.878, 5.341, 9.187], [4.93, 1.671, 4.892], [7.87, 10.512, 7.625], [10.249, 2.866, 0.113], [5.196, 0.48, 10.121], [10.563, 2.545, 7.955], [0.933, 6.743, 4.072], [3.954, 2.939, 7.707], [7.343, 8.175, 9.707], [3.079, 3.913, 3.783]], "O": [[1.586, 9.202, 10.14], [9.314, 4.556, 0.971], [5.159, 3.522, 3.83], [2.091, 1.911, 8.054], [6.917, 10.253, 9.566], [0.977, 0.284, 4.222], [7.479, 5.039, 3.466], [10.772, 2.13, 5.938], [0.998, 3.806, 3.841], [3.739, 0.119, 5.856], [7.84, 7.868, 3.887], [9.102, 2.224, 3.33], [5.472, 2.184, 8.99], [8.869, 6.829, 9.102], [0.822, 4.46, 7.451], [1.145, 4.218, 10.81], [5.546, 7.172, 9.318], [5.744, 3.102, 6.468], [9.704, 4.023, 9.069], [3.002, 2.778, 5.688], [7.001, 4.415, 9.2], [6.397, 9.399, 6.707], [2.887, 6.699, 10.573], [3.856, 10.349, 8.794], [10.065, 5.917, 3.215], [1.819, 6.45, 2.199], [10.542, 7.483, 0.712], [8.405, 1.821, 0.198], [2.665, 5.648, 4.885], [8.425, 1.712, 7.441], [4.869, 6.724, 2.459], [1.011, 9.993, 7.002], [8.891, 10.346, 5.69], [3.865, 4.876, 8.535], [5.909, 1.539, 1.04], [10.772, 1.214, 9.588], [6.815, 0.912, 4.796], [7.333, 7.528, 0.927], [2.298, 9.642, 2.038], [9.228, 9.532, 8.913], [10.491, 7.231, 5.815], [2.268, 8.285, 4.937], [5.496, 6.29, 5.808], [8.502, 5.004, 6.089], [4.651, 9.542, 0.499], [9.589, 10.13, 1.063], [5.927, 4.52, 0.746], [3.579, 7.961, 7.555], [7.282, 10.025, 2.518], [0.792, 6.953, 8.326], [0.634, 1.765, 1.565], [3.101, 1.235, 10.81], [3.398, 3.894, 1.731], [10.691, 8.789, 3.34], [4.933, 9.031, 3.96], [3.758, 1.038, 3.205]], "Zn": [[3.632, 0.196, 1.492], [2.226, 2.75, 0.757], [0.143, 5.637, 1.354], [5.185, 3.069, 1.924], [3.488, 5.81, 1.362], [4.536, 9.678, 7.075], [6.822, 2.942, 10.616], [9.104, 4.168, 2.917], [5.361, 5.25, 9.888], [8.525, 5.189, 10.138], [7.059, 2.989, 7.933], [1.218, 4.007, 5.713], [8.764, 6.396, 4.671], [6.638, 5.833, 1.969], [9.122, 0.15, 10.246], [1.763, 8.115, 6.967], [1.673, 8.032, 1.052], [0.259, 2.117, 3.503], [7.706, 0.9, 1.835], [4.823, 6.473, 7.547]]}}, "run_times": ["melt and quench on the learned potential PET-MAD-S 1.6, 6 runs (100 to 102 atoms): 5,627 to 13,929 s each on 4 vCPUs (AMD EPYC, Intel Xeon).", "r²SCAN response to a field in our DFT code, 4 runs (100 to 102 atoms): 29 to 33 s each on one H100."]}